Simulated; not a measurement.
{"material": "amorphous In₄₈Sn₂₅Ga₁₈Al₉ oxide", "nominal_atomic_percent": {"Al": 3.43, "Ga": 6.86, "In": 18.29, "O": 61.9, "Sn": 9.52}, "how_its_cells_were_made": "The learned potential PET-MAD-S 1.6 cooled 6 melts of about 100 atoms (starting temperature 3700 to 4100 K) at 81 to 89 K/ps, with its pressure corrected to DFT's, to 45% of their starting temperature, and then to 300 K in a few ps. VASP, in r²SCAN+rVV10 without spin, then relaxed each glass's atoms and volume at 0 K. Springs kept the hot anions from pairing. So fast a quench leaves more disorder than a real glass has, and the composition may really crystallise or unmix.", "cell": "Number 6 of 6. One cell's values scatter about the glass's.", "atoms_in_the_cell": {"Al": 4, "Ga": 6, "In": 18, "O": 60, "Sn": 9}, "structure": {"method": "A learned potential's quench, last relaxed in r²SCAN+rVV10 by our DFT code.", "cubic_cell_side_angstrom": 10.725, "positions_angstrom": {"Al": [[2.06, 3.44, 10.31], [4.39, 8.28, 9.5], [9.08, 4.42, 1.67], [3.38, 3.03, 5.03]], "Ga": [[3.94, 4.22, 1.93], [9.01, 6.66, 10.29], [2.73, 0.69, 0.42], [7.66, 3.99, 9.92], [9.95, 6.97, 7.39], [8.81, 9.24, 6.22]], "In": [[6.05, 1.2, 1.55], [6.06, 0.28, 6.63], [8.91, 5.95, 4.85], [0.8, 3.9, 6.86], [6.5, 3.51, 6.81], [0.91, 5.71, 2.03], [7.56, 9.5, 9.9], [1.39, 6.23, 9.49], [9.37, 1.36, 0.54], [6.55, 9.02, 3.57], [6.46, 7.52, 7.15], [6.61, 6.42, 1.72], [2.55, 8.61, 7.21], [3.74, 5.35, 7.38], [0.09, 9.54, 9.19], [9.21, 8.24, 2.18], [3.22, 0.84, 7.76], [0.88, 0.82, 5.93]], "O": [[3.71, 4.05, 0.1], [10.4, 3.99, 2.68], [9.52, 0.19, 5.96], [3.98, 9.62, 8.37], [7.34, 5.77, 10.36], [3.1, 4.8, 5.35], [2.32, 4.2, 2.78], [9.07, 8.76, 8.01], [9.97, 5.94, 8.97], [9.41, 6.13, 1.29], [3.97, 8.21, 0.44], [8.55, 9.83, 3.63], [5.29, 4.34, 8.33], [6.43, 2.87, 10.69], [5.08, 2.89, 2.44], [2.76, 1.79, 3.86], [10.55, 5.52, 6.22], [2.38, 7.19, 2.97], [10.3, 1.09, 2.32], [1.13, 7.24, 0.52], [10.46, 6.64, 3.57], [4.53, 0.99, 0.12], [7.36, 0.14, 8.27], [5.15, 3.03, 5.18], [8.01, 3.27, 8.27], [0.85, 7.81, 8.19], [1.44, 10.42, 7.59], [7.04, 8.4, 1.41], [10.59, 2.19, 7.38], [2.93, 10.39, 2.08], [4.53, 8.52, 4.03], [2.76, 2.07, 9.38], [3.42, 7.02, 8.61], [1.68, 2.16, 0.9], [7.66, 7.17, 3.58], [2.07, 4.51, 8.44], [4.14, 0.08, 5.89], [2.32, 7.37, 5.61], [6.96, 9.19, 5.88], [5.11, 1.77, 7.87], [8.18, 6.57, 6.74], [4.87, 5.63, 2.83], [1.01, 4.66, 0.16], [0.44, 8.99, 2.5], [2.37, 2.42, 6.39], [7.65, 0.24, 0.66], [9.07, 3.39, 0.26], [10.72, 2.14, 4.58], [1.8, 9.95, 4.79], [5.01, 6.51, 6.1], [6.13, 8.15, 9.09], [5.54, 0.15, 3.32], [7.51, 1.72, 6.05], [9.76, 0.61, 9.4], [10.17, 8.14, 5.69], [1.66, 10.01, 10.54], [7.46, 4.61, 2.32], [7.51, 4.39, 5.15], [7.67, 2.0, 3.05], [9.31, 8.5, 10.63]], "Sn": [[9.08, 0.99, 4.02], [3.82, 6.63, 4.39], [1.05, 2.5, 2.81], [6.5, 3.5, 3.71], [0.91, 8.13, 4.3], [3.64, 10.51, 3.96], [2.22, 8.65, 1.33], [4.8, 2.71, 9.63], [8.8, 1.46, 7.74]]}}, "density": {"method": "The volume that VASP's r²SCAN+rVV10 gave after the learned potential's quench.", "known_error": "It was 4% from the measured density (root mean square) in 45 oxide glasses and dense films.", "g_per_cm3": 6.22}, "thermal_conductivity": {"method": "Calculated by the harmonic theory of Allen and Feldman, in r²SCAN+rVV10 without spin, by our plane-wave PAW DFT code. That relaxed the cell's atoms again at its volume, to 0.003 eV/Å, and found its force constants by perturbation theory, at 500 eV and Γ. They were interpolated to 4×4×4 wavevectors, with the long-ranged forces of the Born charges. A mode's diffusivity sums its couplings to the others by the heat flux, and we gave that sum's delta function a Gaussian's standard deviation of 1.1 meV, which is four spacings of the lower half of the modes. The modes have Bose–Einstein statistics, and the structure is frozen at every temperature. Anharmonicity, the long free paths of sound waves, any electrons' heat and a film's interfaces are left out.", "known_error": "It usually reads low, and it failed its check on films. For about 55 bulk oxide glasses at room temperature, it gave a median 0.8 of the measured value, and 0.65 to 1.1 for eight in ten. About a quarter of those were measured as diffusivities, which we multiplied by our own heat capacities. For 19 oxide and nitride films the median was 0.8 too, but that range was 0.5 to 1.6, and it predicted the changes between one laboratory's films no better than assuming none. In–Zn and In–Ga–Zn oxides read 0.45 to 0.75, and no oxide of Hf or Zr could be checked. Other temperatures are nearly unchecked, and the cold values can be much lower still, as Si₃N₄'s was at 100 K.", "cautions": ["Some of these results are doubtful; see the notes after them."], "at_300_k_w_per_m_k": 0.761, "along_x_y_and_z_at_300_k_w_per_m_k": [0.736, 0.742, 0.803], "by_temperature_w_per_m_k": {"100 K": 0.426, "150 K": 0.559, "200 K": 0.651, "250 K": 0.715, "300 K": 0.761, "400 K": 0.816, "500 K": 0.847, "600 K": 0.866}, "notes_on_the_results": {"cautions": ["In this cell, some interpolated modes away from Γ are imaginary, and are left out."]}}, "dielectric_response": {"method": "Perturbation theory in r²SCAN+rVV10 by our DFT code, on a shifted 2×2×2 mesh, with the ions' part from the harmonic modes at Γ. One soft mode can dominate that part in a cell.", "known_error": "These weren't themselves checked against measurements. In 356 oxide cells both constants were a median 2% above those of a method in VASP, whose static constant erred by about 25% against measured oxides. That one was 1.6 to 1.8 times too high for five of nine films with much La or Zr, and only 0.4 to 0.6 of the four highest measured constants, those of Nb₂O₅, SrTa₂O₆, LaLuO₃ and a bismuth borate.", "electronic_dielectric_constant": 4.08, "static_dielectric_constant": 15.7, "mean_born_charges_e": {"Al": 2.83, "Ga": 2.95, "In": 3.26, "O": -2.07, "Sn": 4.03}}, "run_times": ["r²SCAN+rVV10 relaxation, perturbation theory with a field and Allen–Feldman sums in our DFT code (97 atoms): 693 s on 16 vCPUs (AMD EPYC)."]}